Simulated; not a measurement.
{"formula": "La10Bi3Sb3", "space_group": "P-62m", "property": "a calculation that gave no result", "of": {"calculation": "magnetocrystalline anisotropy", "settings": {"functional": "r2SCAN", "self-consistent": false}}, "method": {"name": "magnetocrystalline anisotropy, for the crystal as relaxed in r²SCAN+rVV10", "program": "dft"}, "caution": "The crystal's structure or ground state is in some doubt; see the notes after the results.", "structure": {"cell": {"a": 9.614, "c": 6.67}, "sites": [["La", "3f", 0.2545, 0, 0], ["La", "3g", 0.7471, 0, 0.5], ["La", "4h", "1/3", "2/3", 0.2561], ["Bi", "3f", 0.6155, 0, 0], ["Sb", "3g", 0.3832, 0, 0.5]], "relaxed_in": "r²SCAN+rVV10", "starting_structure": "a calculated one from the Alexandria database"}, "ground_state": {"method": "r²SCAN+rVV10", "program": "dft", "energy_above_hull_meV_per_atom": 16, "magnetic_order": "ferromagnetic", "kind_of_order_is_decided_in_this_method": false}, "notes_on_the_results": {"notes": ["The anisotropy is not settled, since the spins' response to spin–orbit coupling could not be solved.", "The remaining notes are on the crystal's structure and ground state.", "The magnetic order is undecided, since the lowest states are too close to rank with confidence. DFT often gives a metal weak moments that the real one lacks, so this one's may not be real."]}, "run_times": {"this_calculation": ["r²SCAN single point with force-theorem magnetic anisotropy, stopped by an error (16 atoms, 96 k-points, spin-polarised): 3.2 min on 16 vCPUs (AMD EPYC)."]}}